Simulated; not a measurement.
{"formula": "RbBr6Cl", "space_group": "P1", "property": "relaxed structure and formation energy", "method": {"name": "r²SCAN+rVV10", "program": "dft"}, "notes": ["The hull is built from a list of measured and predicted phases of these elements, in the same method. Most of those were relaxed by a learned potential and then loosely by DFT, which in a few left the potential's cell as it was.", "A label such as Br1 counts that element's sites, in the structure's order.", "The formation energy is relative to bcc Rb, solid Br₂ and Cl₂ molecules.", "Our list of phases has no other structure of this formula, so none was compared.", "The gap of a halide in r²SCAN+rVV10 is typically 25 to 35% too narrow, by our tests."], "caution": "Some of these results are doubtful; see the notes after them.", "structure": {"cell": {"a": 5.759, "b": 7.668, "c": 7.479, "alpha": 113.29, "beta": 90.96, "gamma": 106.7}, "sites": [["Rb", "1a", 0, 0, 0], ["Br", "1a", 0.2835, 0.742, 0.1617], ["Br", "1a", 0.8702, 0.5266, 1.0246], ["Br", "1a", 0.4868, -0.0316, 0.7226], ["Br", "1a", 0.5722, 0.642, 0.5781], ["Br", "1a", 0.6679, 1.1828, 0.3574], ["Br", "1a", 1.0907, 0.3982, 0.4654], ["Cl", "1a", 0.4091, 0.2932, 0.8657]], "relaxed_in": "r²SCAN+rVV10", "before_relaxation": {"source": "a calculated one from the Open Quantum Materials Database", "space_group": "P1", "cell": {"a": 5.715, "b": 8.126, "c": 9.072, "alpha": 112.18, "beta": 92.6, "gamma": 104.6}, "sites": [["Rb", "1a", 0, 0, 0], ["Br", "1a", 0.384, 0.74, 0.109], ["Br", "1a", 0.4611, 0.4033, 0.9688], ["Br", "1a", 0.5213, 0.0923, 0.8318], ["Br", "1a", 0.6291, 0.6888, 0.6291], ["Br", "1a", 0.7452, 0.9675, 0.3364], ["Br", "1a", 0.8537, 0.4673, 0.601], ["Cl", "1a", 0.0661, 0.193, 0.5425]]}}, "values": {"formation_energy_eV_per_atom": -0.536, "energy_above_hull_meV_per_atom": 59, "cohesive_energy_eV_per_atom": 1.91, "band_gap_eV": 2.13, "gap_is_direct": true, "least_direct_gap_eV": 2.13, "density_g_per_cm3": 3.47, "volume_Å3_per_atom": 35.92, "magnetic_order": "none", "dimensions_of_bonding": 3, "is_polar": true, "nearest_neighbours_Å": {"Br–Br": 2.4, "Br–Cl": 2.47, "Rb–Cl": 3.23}, "neighbours": {"Rb": "1 Cl at 3.23 Å and 9 Br (7 at 3.39 to 3.57 and 2 at 4.18 to 4.25 Å) [1 more Br at 4.45 Å]", "Br1": "1 Br at 2.40 Å and 1 Rb at 3.42 Å", "Br2": "1 Br at 2.40 Å, 1 Cl at 2.67 Å (Br–Br–Cl 178°) and 2 Rb at 3.57 and 4.25 Å", "Br3": "1 Cl at 2.47 Å, 1 Br at 2.50 Å (Cl–Br–Br 179°) and 2 Rb at 3.48 and 3.52 Å", "Br4": "2 Br at 2.50 and 2.76 Å (97° apart) and 1 Rb at 3.54 Å", "Br5": "1 Br at 2.42 Å and 2 Rb at 3.39 and 4.18 Å", "Br6": "2 Br at 2.42 and 2.76 Å (178° apart) and 1 Rb at 3.51 Å", "Cl": "2 Br at 2.47 and 2.67 Å (98° apart) and 1 Rb at 3.23 Å"}, "lowest_mixture_of_other_formulas": [{"formula": "RbBr2Cl", "space_group": "Pnma", "share_of_atoms": 0.5, "formation_energy_eV_per_atom": -1.19, "structure_is_from": "our own calculations"}, {"formula": "Br2", "share_of_atoms": 0.5}], "energy_above_that_mixture_meV_per_atom": 59}, "notes_on_the_results": {"notes": ["DFT reaches this structure both by itself and after a learned potential has taken the relaxation's first steps. No distortion of lower symmetry was looked for, except any that an order of spins or orbitals brings, so the crystal may be unstable against one.", "The crystal's relaxation moved far from the starting structure.", "No moments survive from a start with parallel spins.", "The band gap is direct, at a point near k = (0.3, 0.3, −0.05). Here k is in the reciprocal axes of the conventional cell."], "on_the_method": {"known_error": "On compounds with a large volume per atom in our tests, it missed measured formation enthalpies by 0.06 eV per atom and volumes by 1.7% on average. Its competing phases and elements may have used any of our builds. Put on one zero, their energies agreed within 0.13 meV per atom in nine of ten, but about one magnetic run in fifty ended in another state."}}, "run_times": {"relaxation_and_ground_state": ["The learned potential PET-MAD, first guess at the structure, which DFT may not use (8 atoms): 16 s on 4 vCPUs (AMD EPYC).", "r²SCAN+rVV10 single point (8 atoms, 36 k-points, spin-polarised): 14 s on 4 vCPUs (AMD EPYC).", "r²SCAN+rVV10 single point (8 atoms, 36 k-points, spin-polarised): 18 s on 16 vCPUs (Intel Xeon).", "r²SCAN+rVV10 relaxation, 5 runs (8 atoms): from 8 s (36 k-points, 2 steps) to 21 s (36 k-points, 16 steps) on 16 vCPUs (Intel Xeon), summing to 71 s.", "r²SCAN+rVV10 single point with band energies, 3 runs (8 atoms, 36 k-points): from 7 s (bands at 45 k-points) to 9 s (bands at 46 k-points) on 16 vCPUs (Intel Xeon), summing to 25 s.", "Together these used 32 vCPU-minutes."]}}